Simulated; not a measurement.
{"material": "amorphous SiO₂/largely crystalline HfO₂ with an oxide layer of 75% Sr and 25% Y", "family": "dipole layers between amorphous silica and largely crystalline hafnia", "design": {"dopant": "Y", "codopant": "Sr", "share": 75}, "added_cations_1e14_per_cm2": {"Sr": 5.44, "Y": 1.81}, "method": "Learned potentials made this structure. NEP89 quenched the two films, and PET-MAD relaxed them, and then, with every mass set to 25 u, melted the middle of the stack at 5000 K, held it at 3200 K for 4.5 ps, cooled it to 1400 K in 9 ps and then to 100 K, and relaxed it. r²SCAN at 500 eV (PAW, Γ point, dipole correction) then relaxed it for up to 12 steps, towards 0.12 eV/Å. Atoms tagged 0 stayed where the potentials put them, and those tagged 2 moved as one body. The undoped stacks' and crystalline oxides' values were calculated beforehand in the DFT code, with the same PAW files. A threshold shift is the vacuum step of a blank, which is the same stack with a layer of HfO₂, less this stack's.", "check_against_measurements": "This method missed its check: for six elements, differences between mean shifts were 0.32 V off, where 0.25 was allowed and predicting no change gives 0.44. That supports a large change's direction, and not its size. The other quantities are unchecked. Measured with Sr alone, in other stacks: the most negative of five caps of unknown dose (Kirsch et al., Applied Physics Letters, 2008), whose shifts were 0.25 to 0.6 V in size (Sivasubramani et al., VLSI Symposium 2007). Measured with Y alone, in other stacks: −0.14 V for 0.1 nm of its oxide, and −0.22 V for 0.7 nm (Zheng et al., IEEE Transactions on Electron Devices, 2022).", "limits": "There is no silicon channel, gate metal or fixed charge, and the layer was put at the interface by hand. The potentials have no explicit long-range electrostatics. PET-MAD's energies favour large dipoles more than r²SCAN's do, so it probably exaggerates differences between layers. The slab's free faces can set its gap. The melt's height is fixed by an assumed volume for each oxide, which the added thickness mostly repeats.", "note": "This is one small glass. Its step scatters from glass to glass by 0.6 to 1.2 V, depending on the layer, so only the mean of many is a prediction. A state's shares are as the DFT code divides it among the atoms, and another division would give other shares.", "zero_of_the_shifts": "The blank only adds HfO₂ to HfO₂, which should shift nothing, yet its vacuum step lies 0.26 ± 0.05 V from that of the stack with no layer, for an unknown cause. So the zero of these shifts is unsure by about that much, and those from the blank were mostly more negative than the measured ones.", "threshold_shift_of_all_cells_V": {"mean": -1.021, "standard_error": 0.069, "cells": 126, "mean_from_the_stack_with_no_layer": -0.76}, "r2SCAN": {"vacuum_step_hafnia_less_silica_eV": 0.837, "slab_gap_eV": 3.457, "highest_filled_state_shares": {"Si": 0.0, "O": 0.95, "Hf": 0.04, "Sr": 0.0, "Y": 0.0}, "lowest_empty_state_shares": {"Si": 0.23, "O": 0.73, "Hf": 0.0, "Sr": 0.05, "Y": 0.0}, "threshold_shift_V": -2.316, "largest_force_left_eV_per_angstrom": 2.075, "dopants": {"Sr": {"effective_coordination_number": 4.67, "oxygen_bond_angstrom": 2.495, "share_of_its_oxygens_on_Si": 0.79, "share_of_its_oxygens_on_Hf": 0.31}, "Y": {"effective_coordination_number": 5.86, "oxygen_bond_angstrom": 2.236, "share_of_its_oxygens_on_Si": 0.5, "share_of_its_oxygens_on_Hf": 0.58}}, "Si_O_Si_bridges": 39, "oxygens_on_one_Si": 18, "O_O_bonds": 0}, "structure_from_the_learned_potentials": {"cell_angstrom": [10.5, 10.5, 29.0], "elements": "Si O Si O O O O O O Si O O Si O O O Si O O O Si O O O Si O O O O O Si O Si Si Si Si Si Si O O O O O Si Si O O O Si O O Si O Si Si O O Si O Si O O O O Si O O O O O Si O O Hf O O O O O O O O Hf Hf O Hf O O Hf O O O O O O O O O Hf Hf Hf Hf Hf Hf Hf O Hf O O O O O Hf Hf Hf Hf O O O Hf O O O Hf O O O Hf O O O O O Hf Hf O O O O Hf O Hf O O Sr O O Sr O Sr Y Y Sr O O O Sr O Sr O O", "tags": "00101001100001000111111100000101000011100011011011010110011001000110111021122122111211212121211222121211122111121121221122221122221212211212122111111111111111111", "positions_angstrom": [[4.132, 8.754, 6.01], [2.688, 8.373, 5.309], [1.42, 10.268, 15.189], [7.721, 10.191, 6.372], [10.086, 7.481, 11.624], [3.812, 10.216, 6.618], [1.936, 1.716, 6.129], [4.212, 4.233, 10.471], [6.973, 1.474, 16.178], [5.612, 3.394, 6.722], [0.353, 2.418, 8.219], [10.269, 0.332, 6.725], [8.254, 7.881, 8.546], [9.394, 2.97, 10.36], [8.756, 3.938, 7.981], [3.432, 5.638, 8.429], [9.342, 2.672, 8.812], [0.176, 1.184, 12.308], [4.925, 0.344, 14.987], [4.946, 1.663, 10.094], [3.462, 8.672, 11.129], [5.917, 4.721, 13.263], [7.638, 0.086, 14.251], [1.44, 6.318, 10.145], [0.407, 1.832, 6.68], [3.043, 1.366, 8.398], [9.001, 9.326, 8.529], [4.945, 4.82, 6.299], [0.233, 7.231, 5.63], [0.362, 10.074, 17.838], [9.237, 6.753, 6.068], [3.703, 7.504, 9.987], [8.638, 3.799, 6.354], [2.546, 6.866, 9.054], [3.883, 5.871, 6.874], [1.753, 7.31, 6.156], [1.165, 7.078, 11.647], [9.628, 3.42, 16.629], [3.726, 9.915, 10.149], [9.83, 2.774, 5.853], [2.514, 5.866, 5.978], [5.71, 3.415, 8.326], [0.141, 4.31, 12.142], [1.7, 1.317, 12.681], [7.04, 8.724, 6.152], [8.413, 3.56, 17.794], [2.186, 2.714, 13.398], [8.46, 1.379, 8.334], [5.338, 3.236, 9.954], [1.866, 8.546, 11.473], [4.424, 7.41, 6.898], [8.554, 6.922, 11.472], [5.634, 8.903, 5.348], [6.629, 3.417, 12.742], [9.178, 3.932, 11.679], [9.16, 6.843, 7.691], [8.917, 5.226, 5.641], [3.522, 0.969, 9.941], [7.919, 7.464, 10.039], [3.354, 1.25, 6.83], [6.888, 8.104, 7.674], [8.453, 5.33, 11.216], [7.098, 3.296, 6.057], [4.581, 2.198, 6.318], [8.854, 0.055, 7.484], [2.493, 1.436, 11.128], [6.057, 2.163, 13.624], [1.863, 7.658, 7.775], [1.693, 6.293, 12.918], [6.551, 3.336, 11.053], [6.356, 0.977, 14.722], [8.114, 7.74, 5.406], [9.266, 1.575, 23.637], [6.826, 1.594, 18.332], [5.472, 5.092, 19.888], [6.457, 1.572, 23.687], [9.267, 5.077, 23.635], [8.386, 0.202, 18.084], [1.527, 3.324, 21.876], [4.022, 8.573, 23.638], [5.46, 8.505, 19.806], [10.308, 9.895, 14.926], [1.779, 8.555, 18.2], [0.061, 10.322, 23.264], [2.175, 4.837, 15.961], [4.266, 3.317, 19.563], [4.017, 1.58, 23.633], [9.755, 4.636, 15.577], [7.894, 1.574, 22.164], [5.815, 3.413, 18.006], [4.058, 6.823, 21.678], [2.122, 0.002, 13.647], [9.273, 8.575, 23.638], [7.695, 7.56, 12.614], [8.353, 6.638, 18.058], [4.014, 5.077, 23.639], [6.456, 5.073, 23.689], [4.052, 3.33, 21.678], [6.899, 5.106, 18.489], [5.311, 6.824, 23.264], [8.736, 0.129, 16.047], [2.646, 5.075, 22.162], [9.618, 3.323, 19.616], [6.975, 8.514, 18.277], [4.319, 6.823, 19.556], [6.777, 3.324, 21.875], [0.064, 6.824, 23.26], [3.068, 3.297, 17.939], [0.274, 5.028, 19.658], [8.055, 1.847, 19.99], [0.121, 1.564, 19.706], [9.303, 3.323, 21.681], [9.734, 6.747, 19.542], [1.872, 5.104, 17.953], [7.894, 5.074, 22.164], [4.363, 10.265, 19.584], [9.306, 10.322, 21.68], [1.208, 5.074, 23.686], [2.937, 1.593, 20.047], [9.698, 10.242, 19.55], [1.207, 1.573, 23.691], [6.463, 8.575, 23.69], [6.78, 10.323, 21.872], [5.307, 3.324, 23.262], [5.837, 6.789, 17.966], [8.224, 8.616, 19.901], [6.782, 6.825, 21.878], [5.314, 10.322, 23.262], [1.53, 10.324, 21.876], [4.057, 10.321, 21.681], [1.842, 1.138, 15.928], [9.307, 6.825, 21.678], [3.069, 10.174, 18.09], [2.65, 8.575, 22.164], [2.643, 1.574, 22.165], [5.395, 1.579, 19.755], [2.94, 5.066, 19.903], [1.533, 6.826, 21.87], [0.299, 8.489, 19.76], [0.057, 3.323, 23.264], [0.533, 6.819, 17.801], [7.899, 8.574, 22.165], [1.214, 8.572, 23.687], [2.919, 8.501, 20.01], [9.237, 9.904, 12.622], [5.874, 10.266, 18.1], [2.001, 8.903, 15.884], [4.124, 8.702, 14.733], [7.87, 8.789, 16.44], [9.538, 7.139, 15.949], [1.066, 4.496, 14.155], [1.697, 1.468, 18.131], [5.526, 6.248, 11.578], [8.195, 5.001, 20.051], [4.408, 8.359, 12.35], [0.377, 3.436, 17.725], [3.742, 2.66, 15.454], [8.275, 3.279, 12.844], [1.867, 3.793, 10.506], [9.611, 1.966, 15.99], [3.07, 6.857, 17.951]]}, "structure_after_r2SCAN": {"cell_angstrom": [10.5, 10.5, 29.0], "elements": "Si O Si O O O O O O Si O O Si O O O Si O O O Si O O O Si O O O O O Si O Si Si Si Si Si Si O O O O O Si Si O O O Si O O Si O Si Si O O Si O Si O O O O Si O O O O O Si O O Hf O O O O O O O O Hf Hf O Hf O O Hf O O O O O O O O O Hf Hf Hf Hf Hf Hf Hf O Hf O O O O O Hf Hf Hf Hf O O O Hf O O O Hf O O O Hf O O O O O Hf Hf O O O O Hf O Hf O O Sr O O Sr O Sr Y Y Sr O O O Sr O Sr O O", "tags": "00101001100001000111111100000101000011100011011011010110011001000110111021122122111211212121211222121211122111121121221122221122221212211212122111111111111111111", "positions_angstrom": [[4.132, 8.754, 6.01], [2.688, 8.373, 5.309], [2.074, 10.356, 14.67], [7.721, 10.191, 6.372], [9.973, 7.546, 11.609], [3.812, 10.216, 6.618], [1.936, 1.716, 6.129], [4.178, 4.119, 10.41], [7.454, 1.469, 15.568], [5.612, 3.394, 6.722], [0.353, 2.418, 8.219], [10.269, 0.332, 6.725], [8.254, 7.881, 8.546], [9.497, 2.85, 10.364], [8.756, 3.938, 7.981], [3.432, 5.638, 8.429], [9.342, 2.672, 8.812], [0.588, 1.7, 12.378], [5.711, -0.327, 14.503], [5.132, 1.575, 9.978], [3.435, 8.664, 11.192], [5.891, 4.406, 13.353], [8.348, 0.162, 13.66], [1.392, 6.344, 10.098], [0.407, 1.832, 6.68], [3.043, 1.366, 8.398], [9.001, 9.326, 8.529], [4.945, 4.82, 6.299], [0.233, 7.231, 5.63], [0.89, 10.283, 17.199], [9.237, 6.753, 6.068], [3.668, 7.527, 9.981], [8.638, 3.799, 6.354], [2.546, 6.866, 9.054], [3.883, 5.871, 6.874], [1.753, 7.31, 6.156], [1.059, 7.129, 11.576], [10.108, 3.596, 16.09], [3.776, 9.918, 10.24], [9.83, 2.774, 5.853], [2.514, 5.866, 5.978], [5.71, 3.415, 8.326], [0.317, 4.445, 11.929], [2.159, 1.613, 12.515], [7.04, 8.724, 6.152], [8.907, 3.673, 17.231], [2.818, 2.968, 13.083], [8.46, 1.379, 8.334], [5.368, 3.194, 9.923], [1.783, 8.598, 11.352], [4.424, 7.41, 6.898], [8.495, 6.799, 11.385], [5.634, 8.903, 5.348], [6.76, 3.306, 12.61], [9.357, 3.988, 11.562], [9.16, 6.843, 7.691], [8.917, 5.226, 5.641], [3.669, 0.949, 9.886], [7.868, 7.552, 10.043], [3.354, 1.25, 6.83], [6.888, 8.104, 7.674], [8.688, 5.287, 10.807], [7.098, 3.296, 6.057], [4.581, 2.198, 6.318], [8.854, 0.055, 7.484], [2.628, 1.597, 10.905], [6.309, 1.848, 13.169], [1.863, 7.658, 7.775], [1.595, 6.493, 12.911], [6.612, 3.456, 10.938], [6.877, 0.682, 14.218], [8.114, 7.74, 5.406], [9.843, 1.783, 23.013], [7.383, 1.777, 17.704], [6.042, 5.31, 19.23], [7.034, 1.781, 23.063], [9.844, 5.286, 23.011], [8.947, 0.415, 17.492], [2.104, 3.532, 21.252], [4.6, 8.782, 23.014], [6.048, 8.679, 19.189], [10.957, 9.975, 14.402], [2.313, 8.763, 17.629], [0.638, 10.53, 22.64], [2.794, 5.085, 15.426], [4.834, 3.509, 18.946], [4.594, 1.788, 23.009], [10.166, 4.859, 15.1], [8.472, 1.783, 21.54], [6.336, 3.607, 17.324], [4.635, 7.031, 21.054], [2.632, 0.145, 13.097], [9.85, 8.784, 23.014], [7.483, 6.875, 12.626], [8.896, 6.818, 17.434], [4.591, 5.286, 23.015], [7.033, 5.281, 23.064], [4.629, 3.539, 21.054], [7.444, 5.309, 17.836], [5.888, 7.032, 22.64], [9.405, 0.287, 15.491], [3.223, 5.284, 21.538], [10.174, 3.509, 19.029], [7.561, 8.705, 17.653], [4.886, 7.04, 18.938], [7.354, 3.533, 21.251], [0.641, 7.032, 22.636], [3.595, 3.516, 17.363], [0.83, 5.231, 19.052], [8.626, 2.029, 19.384], [0.694, 1.77, 19.087], [9.88, 3.531, 21.057], [10.272, 6.956, 18.922], [2.402, 5.328, 17.428], [8.471, 5.283, 21.54], [4.938, 10.465, 18.974], [9.883, 10.531, 21.056], [1.785, 5.283, 23.061], [3.521, 1.805, 19.421], [10.258, 10.458, 18.951], [1.784, 1.781, 23.067], [7.04, 8.784, 23.066], [7.358, 10.532, 21.248], [5.884, 3.533, 22.638], [6.368, 7.005, 17.25], [8.8, 8.804, 19.275], [7.359, 7.034, 21.253], [5.891, 10.531, 22.638], [2.108, 10.533, 21.252], [4.634, 10.529, 21.057], [2.453, 1.268, 15.348], [9.884, 7.034, 21.054], [3.615, 10.376, 17.512], [3.227, 8.784, 21.54], [3.22, 1.783, 21.541], [5.972, 1.794, 19.121], [3.506, 5.3, 19.281], [2.11, 7.034, 21.246], [0.855, 8.706, 19.161], [0.634, 3.531, 22.64], [1.082, 7.023, 17.212], [8.476, 8.783, 21.541], [1.791, 8.781, 23.063], [3.498, 8.691, 19.398], [10.026, 10.192, 12.11], [6.443, 10.441, 17.524], [2.601, 9.005, 15.393], [4.762, 8.131, 14.863], [8.53, 8.967, 15.875], [10.178, 7.34, 15.251], [1.457, 4.512, 13.871], [2.261, 1.672, 17.517], [5.37, 6.065, 11.685], [8.746, 5.201, 19.412], [4.331, 8.163, 12.368], [0.906, 3.648, 17.114], [4.482, 3.066, 15.014], [8.394, 3.434, 12.721], [1.849, 3.776, 10.182], [10.155, 2.182, 15.373], [3.641, 7.088, 17.313]]}, "run_times": ["melt and quench of 2 cells with the learned potential PET-MAD, 64 runs (161 atoms): 2,506 to 7,075 s each on 4 vCPUs (AMD EPYC, Intel Xeon).", "r²SCAN relaxation, 128 runs (161 atoms): 135 to 1,122 s each on 16 vCPUs (AMD EPYC, Intel Xeon).", "HSE06 single point, 4 runs (161 atoms): 545 to 1,214 s each on 16 vCPUs (AMD EPYC, Intel Xeon)."]}